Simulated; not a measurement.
{"formula": "Ca4Pt2Ag", "space_group": "R-3m", "property": "orbital make-up of the electronic states", "method": {"name": "r²SCAN, with Löwdin's projections of the states", "program": "our DFT code", "known_error": "In our tests on 61 crystals, our DFT code and VASP agreed within 0.05 eV on a centre and 1 point on a share nine times in ten, but another choice of orbitals often changes a share by 10 to 60% of itself, and typically moves a centre by 0.1 eV, or by 0.3 for an early metal's d and 0.7 for a metal's p."}, "notes": ["Our DFT code projects the states on free atoms' orbitals, made orthogonal by Löwdin's method, and our own script averages over energy, so counts and shares are approximate.", "A shell's centre is the mean energy of the middle 80% of its filled states, over all its element's atoms, and its marks are the means around their 10% and 90% points. Its count includes its share of the bonds, so a formally empty shell has one too.", "Energies are from the Fermi level, and states are counted down to −12 eV. A shell may have gaps between its marks, so its centre is a mean and needn't be a level. Weight in a distant band can pull a mark far out, and the centre too.", "Densities of states are of both spins, and are converged to about 5%, except beside narrow peaks and in dips. Those at the Fermi level are averaged over about 0.1 eV, so beside a steep edge they take in its tail.", "The empty d shell of Ca is projected on for the shares, and not for the counts.", "The d shell of Ca is wide enough to take in part of the neighbours' states, so its weight at the Fermi level can be too high.", "These states are calculated without spin–orbit coupling, which would split Pt 5d."], "caution": "Some of these results are doubtful; see the notes after them.", "values": {"filled_shells": {"Pt 5d": {"electrons_per_atom": 9.5, "centre_eV": -3.04, "lower_mark_eV": -3.4, "upper_mark_eV": -2.7}, "Ag 4d": {"electrons_per_atom": 9.9, "centre_eV": -5.37, "lower_mark_eV": -5.5, "upper_mark_eV": -4.9}}, "states_at_the_fermi_level_per_eV_per_atom": 0.37, "mean_states_per_eV_per_atom_in_ranges_from_the_fermi_level": {"−1.5 to 0 eV": 0.27, "−0.3 to 0 eV": 0.32, "0 to 0.3 eV": 0.57, "0 to 1.5 eV": 0.67}, "shares_at_the_fermi_level_percent": {"Ca 3d": 40, "Pt 5d": 7, "the rest": 53}, "states_at_the_fermi_level_per_eV_per_atom_of_its_element": {"Ca 3d": 0.26, "Pt 5d": 0.093, "Ag 4d": 0.011}}, "structure": {"cell": {"a": 4.98, "c": 24.184}, "sites": [["Ca", "6c", 0, 0, 0.128], ["Ca", "6c", 0, 0, 0.379], ["Pt", "6c", 0, 0, 0.2522], ["Ag", "3a", 0, 0, 0]], "relaxed_in": "r²SCAN", "starting_structure": "a calculated one from the Alexandria database"}, "ground_state": {"method": "r²SCAN", "program": "our DFT code", "energy_above_hull_meV_per_atom": 21, "magnetic_order": "none"}, "notes_on_the_results": {"notes": ["Within 1.5 eV of the Fermi level the density of states, per eV and atom and averaged over about 0.1 eV, is highest (0.84) at +1.35 eV. Within 1.5 eV of the Fermi level it is lowest (0.18) at −1.45 eV.", "The rest of the states lies in shells that aren't named, such as most elements' outer s, or in no orbital, as between the atoms. At the Fermi level it is so large that the named shells are a poor description. Most metals' empty p shells aren't projected on, so their neighbours' counts and shares take in part of that weight."]}, "run_times": {"this_property": ["Our DFT code, r²SCAN single point with density of states, 2 runs (7 atoms, 9×9×9 k-mesh, 16×16×16 k-mesh for the density of states): 23 to 25 s each on 16 vCPUs (AMD EPYC).", "Of these, the runs added for the analysis of the shells (methods run: r²SCAN) used 6.7 vCPU-minutes.", "Of these, the runs added for the analysis of the Fermi level (methods run: r²SCAN) used 6.1 vCPU-minutes.", "A calculation may also rest on runs that weren't added for it."]}}